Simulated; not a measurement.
{"material": "amorphous Si₆₂Li₂₁Al₁₇ oxide", "family": "silicate glasses and oxynitrides", "design": {"base": "Si", "second": "Li", "second_percent": 21, "third": "Al", "third_percent": 17, "fourth": null, "fourth_percent": 0, "nitrogen": 0}, "nominal_atomic_percent": {"Al": 6.54, "Li": 8.08, "O": 61.54, "Si": 23.85}, "method": "One cell of this glass, which learned potentials quenched from the melt and DFT then relaxed. One cell's values scatter about the glass's. Springs kept the hot anions from pairing. So fast a quench leaves more disorder than a real glass has, and the composition may really crystallise or unmix. VASP then calculated the cells in r²SCAN+rVV10 at one k-point, without spin. A cell counts as relaxed if no force is over 0.15 eV/Å. A learned potential proposes how the ions follow a strain or a field, and directions in which it slides are pinned. That can leave one cell's modulus a fifth too high. The moduli are Voigt's averages, an upper bound. Neighbours are counted within 1.32 times the cation's usual distance to its three nearest anions, and their means are over the cations. The mean bond length averages each kind of bond's median. The formation energy is from the elements' crystals and molecules, whose runs had their own cutoff and k-meshes, with no correction. The electrons' responses are plain r²SCAN's. The spectrum is of independent electrons on a finer mesh, with the empty bands raised by HSE06's shift. Tauc's line is fitted where α is 30,000 to 200,000 per cm, and no gap is given where it ends well below the cells' lowest transitions. The index is at 633 nm, from ε∞ in a finite field, with that spectrum's dispersion.", "check_against_measurements": {"summary": "Against measurements on dense films and bulk glasses of oxides and oxynitrides, this method's mean error, and its root-mean-square error in a change, were: density 1% low and 5% (45 cases); Young's modulus 18% low and 21% (29 cases); index 1% high and 3% (34 cases); dielectric constant κ 3% low and 37% (76 cases); Tauc gap 13% low and 23% (31 cases, and 1 with no value). Over amorphous materials of all sorts, they were 1% high and 2% for 50 bond lengths, and 1% high and 13% for 53 coordination numbers. No formation energy or thermal conductivity was compared.", "properties": {"density": {"bar": "met", "least_change_taken_as_resolved": "12%"}, "Young's modulus": {"bar": "missed, with an error in a change of 21% (23% among films), against a bar of 11% and 64% for predicting no change", "least_change_taken_as_resolved": "26%"}, "refractive index": {"bar": "missed, with an error in a change of 4.1% among films, against a bar of 3.5% and 19% for predicting no change", "least_change_taken_as_resolved": "7%"}, "dielectric constant κ": {"bar": "missed, with an error in a change of 37% (45% among films), against a bar of 15% and 90% for predicting no change", "least_change_taken_as_resolved": "45%"}, "Tauc gap": {"bar": "missed, with an error in a change of 23%, against a bar of 9% and 39% for predicting no change", "least_change_taken_as_resolved": "26%"}, "mean bond length": {"bar": "missed, with an error in a change of 2.7% among films, against a bar of 2% and 22% for predicting no change", "least_change_taken_as_resolved": "4%"}, "mean coordination number": {"bar": "missed, with an error in a change of 13% (15% among films), against a bar of 10% and 69% for predicting no change", "least_change_taken_as_resolved": "17%"}}}, "atoms_in_the_cell": {"Al": 7, "Li": 9, "O": 63, "Si": 24}, "density_g_per_cm3": 2.244, "youngs_modulus_gpa": 62.009, "mean_coordination": 3.925, "mean_bond_length_angstrom": 1.74, "formation_energy_ev_per_atom": -2.94, "bulk_modulus_gpa": 38.205, "shear_modulus_gpa": 25.217, "failures": [], "structure_from_the_learned_potential": {"cubic_cell_side_angstrom": 11.338, "positions_angstrom": {"Al": [[3.979, 3.033, 10.635], [8.755, 9.615, 6.178], [6.351, 9.397, 1.665], [6.39, 2.492, 5.988], [0.61, 10.545, 1.937], [2.58, 6.707, 4.609], [6.17, 8.616, 6.623]], "Li": [[8.47, 6.115, 11.176], [6.484, 3.78, 0.42], [4.256, 6.621, 7.254], [4.83, 10.195, 10.314], [6.425, 0.014, 4.916], [4.137, 5.949, 1.597], [9.245, 8.721, 2.986], [11.034, 8.555, 7.466], [3.183, 9.598, 3.417]], "O": [[4.427, 8.473, 6.732], [8.091, 6.879, 3.177], [1.435, 5.202, 10.365], [8.96, 5.874, 5.419], [5.093, 1.481, 5.314], [9.109, 8.479, 4.862], [9.12, 8.562, 7.56], [1.201, 7.807, 10.077], [8.602, 0.062, 0.378], [3.985, 5.828, 5.225], [3.07, 7.379, 0.404], [10.024, 10.701, 6.558], [2.883, 0.03, 2.743], [9.906, 4.341, 8.808], [7.974, 2.858, 9.385], [6.045, 4.115, 5.408], [3.325, 0.837, 7.274], [7.297, 5.387, 1.032], [4.15, 3.918, 0.899], [1.66, 4.841, 7.728], [5.629, 2.445, 10.368], [0.749, 0.783, 7.177], [5.019, 10.245, 2.386], [8.397, 9.33, 9.953], [10.883, 4.325, 6.142], [7.086, 0.357, 9.52], [6.367, 10.044, 0.043], [10.942, 6.468, 7.768], [2.617, 8.438, 4.876], [2.617, 2.009, 10.848], [2.272, 2.518, 2.435], [6.144, 7.691, 1.641], [3.667, 9.084, 9.688], [0.524, 0.491, 3.177], [1.046, 11.301, 0.446], [3.637, 4.064, 9.307], [10.293, 1.547, 5.262], [8.442, 3.648, 6.769], [3.836, 10.598, 5.289], [9.003, 1.054, 2.872], [9.837, 1.745, 7.881], [10.248, 10.089, 2.017], [9.138, 3.499, 4.189], [6.771, 7.344, 5.55], [4.177, 3.761, 3.565], [10.404, 6.265, 10.474], [7.785, 10.007, 2.487], [3.22, 6.584, 9.036], [1.183, 6.297, 5.571], [7.627, 1.546, 5.071], [6.573, 8.269, 8.295], [7.063, 10.027, 6.101], [6.213, 2.093, 7.685], [2.072, 9.834, 7.132], [0.634, 6.768, 1.124], [4.743, 1.633, 1.956], [5.718, 5.676, 3.177], [2.65, 6.661, 2.84], [2.437, 1.48, 4.87], [1.995, 11.271, 9.382], [8.474, 6.664, 9.123], [1.617, 9.046, 2.124], [3.69, 11.167, 0.228]], "Si": [[2.02, 0.02, 7.798], [2.48, 5.108, 9.107], [3.221, 9.304, 6.08], [6.636, 1.912, 9.205], [8.934, 11.037, 1.946], [1.914, 1.218, 3.358], [10.553, 0.855, 6.703], [0.613, 6.506, 10.874], [7.654, 10.641, 10.619], [6.851, 6.359, 2.221], [8.09, 8.255, 8.748], [2.262, 0.455, 10.896], [3.697, 0.857, 5.69], [9.01, 1.851, 4.3], [0.53, 5.463, 6.746], [1.976, 7.55, 1.668], [9.926, 5.934, 8.94], [5.03, 4.855, 4.427], [9.045, 3.101, 8.203], [4.172, 0.115, 1.761], [3.821, 2.993, 2.209], [2.88, 7.841, 10.103], [9.355, 4.336, 5.564], [8.171, 7.143, 4.804]]}}, "structure_relaxed_by_dft": {"cubic_cell_side_angstrom": 11.269, "positions_angstrom": {"Al": [[3.96, 3.046, 10.578], [8.753, 9.526, 6.163], [6.242, 9.276, 1.697], [6.341, 2.451, 5.991], [0.589, 10.528, 1.958], [2.569, 6.663, 4.537], [6.137, 8.58, 6.566]], "Li": [[8.471, 5.933, 11.062], [6.38, 3.723, 0.494], [4.319, 6.58, 7.158], [4.78, 10.221, 10.234], [6.372, 0.002, 4.893], [4.264, 6.175, 1.505], [9.252, 8.574, 2.942], [11.037, 8.88, 7.462], [3.122, 9.585, 3.439]], "O": [[4.397, 8.469, 6.657], [8.101, 6.85, 3.127], [1.472, 5.211, 10.253], [8.898, 5.805, 5.392], [5.051, 1.464, 5.271], [9.109, 8.413, 4.839], [9.085, 8.481, 7.552], [1.211, 7.814, 9.929], [8.521, 11.26, 0.38], [3.986, 5.844, 5.2], [3.096, 7.455, 0.328], [10.087, 10.55, 6.572], [2.816, 0.093, 2.75], [9.875, 4.248, 8.787], [7.913, 2.781, 9.368], [5.988, 4.082, 5.48], [3.33, 0.834, 7.258], [7.276, 5.32, 1.021], [4.169, 3.934, 0.898], [1.715, 4.792, 7.616], [5.569, 2.36, 10.345], [0.773, 0.862, 7.14], [4.932, 10.173, 2.408], [8.308, 9.157, 9.943], [10.819, 4.206, 6.096], [7.005, 0.266, 9.47], [6.27, 9.913, 0.073], [10.896, 6.359, 7.662], [2.513, 8.38, 4.874], [2.574, 2.06, 10.788], [2.231, 2.58, 2.413], [6.006, 7.561, 1.685], [3.651, 9.125, 9.489], [0.467, 0.559, 3.18], [0.976, 0.046, 0.475], [3.689, 4.078, 9.236], [10.197, 1.475, 5.239], [8.378, 3.584, 6.753], [3.706, 10.561, 5.23], [8.893, 0.997, 2.857], [9.736, 1.651, 7.861], [10.185, 9.995, 2.035], [9.057, 3.444, 4.152], [6.733, 7.323, 5.472], [4.141, 3.753, 3.591], [10.364, 6.252, 10.358], [7.708, 9.856, 2.479], [3.239, 6.591, 8.909], [1.16, 6.145, 5.405], [7.558, 1.508, 5.066], [6.512, 8.147, 8.22], [7.07, 9.976, 6.081], [6.151, 2.014, 7.665], [1.999, 9.792, 7.114], [0.678, 6.79, 1.066], [4.702, 1.649, 1.97], [5.801, 5.56, 3.23], [2.729, 6.696, 2.767], [2.387, 1.564, 4.867], [1.924, 11.238, 9.356], [8.4, 6.518, 9.025], [1.633, 9.058, 2.103], [3.621, 11.123, 0.248]], "Si": [[2.005, 0.053, 7.778], [2.517, 5.104, 8.994], [3.146, 9.259, 6.051], [6.577, 1.836, 9.182], [8.846, 10.904, 1.948], [1.855, 1.298, 3.355], [10.506, 0.823, 6.681], [0.639, 6.514, 10.747], [7.568, 10.483, 10.574], [6.848, 6.275, 2.225], [8.025, 8.118, 8.698], [2.202, 0.51, 10.857], [3.64, 0.887, 5.657], [8.926, 1.801, 4.275], [0.548, 5.371, 6.642], [2.012, 7.578, 1.61], [9.886, 5.851, 8.835], [5.018, 4.821, 4.456], [8.983, 3.031, 8.188], [4.114, 0.137, 1.781], [3.795, 3.03, 2.211], [2.892, 7.874, 9.944], [9.286, 4.266, 5.538], [8.152, 7.093, 4.766]]}}, "run_times": ["melt and quench on the learned potential PET-MAD-S 1.6 (with VASP's single points, to correct its pressure), 6 runs (99 to 103 atoms): 5,645 to 6,106 s each on 4 vCPUs (AMD EPYC).", "r²SCAN+rVV10 relaxation in VASP, 6 runs (99 to 103 atoms): 435 to 949 s each on 16 vCPUs (AMD EPYC, Intel Xeon).", "r²SCAN response to a field in VASP, 4 runs (99 to 103 atoms): 671 to 2,001 s each on 16 vCPUs (AMD EPYC, Intel Xeon).", "r²SCAN response to a field in VASP (again, by damped steps, as the Born charges had missed their sum rule), 3 runs (99 to 100 atoms): 1,915 to 2,756 s each on 16 vCPUs (AMD EPYC).", "r²SCAN+rVV10 force constants in VASP, 4 runs (99 to 103 atoms): 510 to 684 s each on 16 vCPUs (AMD EPYC, Intel Xeon).", "r²SCAN+rVV10 elastic constants in VASP, 6 runs (99 to 103 atoms): 765 to 1,120 s each on 16 vCPUs (AMD EPYC, Intel Xeon).", "HSE06 levels in VASP, 4 runs (99 to 103 atoms): 94 to 176 s each on 16 vCPUs (AMD EPYC, Intel Xeon).", "r²SCAN optical spectrum in VASP, 4 runs (99 to 103 atoms): 354 to 713 s each on 16 vCPUs (AMD EPYC)."]}